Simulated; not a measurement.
{"series": "Guests put into the same voids of amorphous Mo₂C, in which only the guest changes", "guest": "Sb", "host": "amorphous Mo₂C", "what": "One extra Sb atom, put in turn into each cell's roomiest void and the roomiest that lies 4.5 Å or more from that, and the lowest way that was found out of the place in which it comes to rest. That can be the site of a host atom, which it has pushed away. These are single hops, often uphill or with neighbours moving too, and not a path across the film.", "method": "Plane-wave PAW DFT in our DFT code, in neutral cells at the host's own lattice, with a Gaussian smearing of 0.1 eV and no vibrational terms. r²SCAN relaxed the atoms to about 0.025 eV/Å, and ran climbing-image elastic bands to 0.06, at the one k-point (¼, ¼, ¼) and without the program's default test that a top has only one unstable direction. Its energies are single points with a search for lower electronic states, on a shifted 2×2×2 mesh, with a smooth cutoff centred on 510 eV, and are extrapolated to no smearing. PBEsol and RPBE have the same structures, scaled to the host's volume in that functional, with no relaxation or search of their own, so a very low barrier can come out negative. They start from r²SCAN's state, or for a foreign guest from V to Ni afresh, with a moment on it.", "search": "The learned potential PET-MAD-S 1.6 let the guest fall, up to six times, to any lower state that it found within 2 Å or behind a barrier under 0.3 eV. It then pulled it in up to 16 directions until it rested in a well 2 Å or more away, and relaxed up to six of those paths. r²SCAN ran up to four of the lowest. From r²SCAN's start, another learned potential then made bands to up to 32 points around the guest, and r²SCAN ran up to three of the lowest. Where r²SCAN met a lower start, both searches proposed again from there, for up to six rounds in all. r²SCAN's lowest band from the last start that moves the guest 1.8 Å or more is given, with any that ends in a well preferred. In 2 of the voids a like guest's result pointed to a much lower path or site, so its path, or its whole structure with this guest in its place, was tried too, with more rounds from any lower start. ", "definitions": "The solution energy is the cell's with the guest, less the host's and that of an atom of the guest's element. Where the host relaxed to a lower state once the guest was taken out, that state is the reference (host_settled_by_eV). The barrier is the path's top over its start, and the top over the element is the sum of those two. Any settling of the glass along the path counts in its top and end. An element's reference is its crystal, relaxed in each functional: rhombohedral Sb. A rate is (kT/h) exp(−barrier/kT), with that prefactor assumed, for a guest that is already at the start. It ignores the hop back, and so is no rate of diffusion. Neighbours lie within 0.45 Å of the sum of the two covalent radii. Charges and volumes are Bader's, and are null where the program warned of unstable basins at or beside the guest, and for Be, whose charges proved erratic. Moments are Hirshfeld's, and in a host that is otherwise no magnet a small one on the cell alone may be an artefact. atoms_near lists those within 3.6 Å of the guest, by their x, y and z from it in Å. band is at the one k-point, and gives each image's distance of the guest from its start in Å, and its energy in eV. Of the other bands, an unfinished one was usually stopped as too high, so its top is no saddle, and one to no well ends under 0.05 eV below its top. band's_warnings are the program's own codes. estimated_change_at_a_relaxed_volume_eV comes from the pressures and the bulk modulus, and isn't included in any value.", "lab_check": "This missed its check. It rests on three loose measurements of Cu's activation energy, with a mark of 25% on average. The last probably includes the energy of solution, and our mean top over the element is 58% under it. We found no value that we could use for amorphous Ta–N, Ta–Si–N, Ti–Si–N, W–N or a carbide. In 32 scored cases in metallic glasses the same barrier was on average 53% off, and too low in all. So these single hops' barriers and rates shouldn't be taken for those of long-range diffusion. No solution energy was checked.", "known_errors": "Sites differ, so in nitrides and carbides a case's mean solution energy has a standard error of about 0.24 eV (34% of its typical size), and its mean barrier one of 0.23 eV (18%). In other hosts those are 0.16 eV (26%) and 0.18 eV (16%). A missed path leaves a barrier too high, and a missed site leaves a solution energy too high and usually its barrier too low. A settling of the glass that no run exposed counts as binding, and leaves a solution energy too low. The later rounds of the search lowered the first round's top by over 0.1 eV in 161 of 791 voids. In 5% of hops the motion across the top is chiefly the host's, so the barrier of the guest's own step may differ. In 15 cases, a search twice as hard from another seed moved 90 solution energies by a mean of 0.24 eV (31% of their mean size): 22 down and 14 up by over 0.1 eV, and at worst by 2.0. It moved 88 barriers by a mean of 0.29 eV (22% of their mean size): 22 down and 24 up by over 0.1 eV, and at worst by 2.5. It moved those 15 cases' mean barriers by a mean of 0.16 eV (12% of their mean size). Going from the one k-point to the mesh moved 1309 barriers of voids and vacancies by a mean of 0.05 eV (5% of their mean size), and a 3×3×3 mesh then moved 16 voids' barriers by a mean of 0.02 eV (1% of their mean size). VASP's r²SCAN, on the same structures, differed from 23 barriers by a mean of 0.005 eV (0.5% of their mean size). The test of a top's order left 13 voids' barriers unchanged, 12 of them in metallic glasses. Three more, in trial cells of nitrides, gave no comparison, as the repeat found a lower start. No larger cell was tried.", "the_host": {"cells": "3 periodic cells with no surface, chosen from four or five for a low energy and no strong Bragg peak, though so small a cell can be partly ordered or demixed. Learned potentials quenched them from the melt (NEP89, under 1 GPa, at about 40 and 200 K/ps). The learned PET-MAD-S 1.6 annealed each briefly and kept whichever of 470 or more local disturbances, swaps of unlike atoms among them, lowered it, and r²SCAN relaxed it to about zero stress. Such a glass can still settle further, and a deposited film can be more porous, less pure or crystalline.", "atoms_in_a_cell": {"C": 36, "Mo": 72}, "in_r²SCAN_without_spin": {"density_g_cm3": 9.02, "one_cell's_rough_bulk_modulus_GPa": 280, "states_at_the_Fermi_level_per_eV_and_atom": 0.53, "mean_Bader_charges_e": {"C": -1.48, "Mo": 0.74}}}, "over_the_voids": {"solution_energy_eV": {"count": 6, "mean": {"r²SCAN": 1.6, "PBEsol": 1.31, "RPBE": 1.65}, "r²SCAN's_range": [2.58], "r²SCAN's_standard_error": 0.38, "methods'_agreement_beyond_0.05_eV": {"on_each_member's_sign": {"agree": 6, "disagree": 0}, "on_each_pair's_order": {"agree": 14, "disagree": 1}}}, "barrier_eV": {"count": 6, "mean": {"r²SCAN": 1.74, "PBEsol": 1.75, "RPBE": 1.67}, "r²SCAN's_range": [1.25, 2.53], "r²SCAN's_standard_error": 0.22, "methods'_agreement_beyond_0.05_eV": {"on_each_member's_sign": {"agree": 6, "disagree": 0}, "on_each_pair's_order": {"agree": 12, "disagree": 0, "too_close_to_tell": 3}}}, "top_over_the_element_eV": {"count": 6, "mean": {"r²SCAN": 3.34, "PBEsol": 3.06, "RPBE": 3.32}, "r²SCAN's_range": [2.05, 4.04], "r²SCAN's_standard_error": 0.31, "methods'_agreement_beyond_0.05_eV": {"on_each_member's_sign": {"agree": 6, "disagree": 0}, "on_each_pair's_order": {"agree": 12, "disagree": 2, "too_close_to_tell": 1}}}}, "voids": [{"cell": 1, "doubts": ["Some of these results are doubtful; see the notes after them."], "solution_energy_eV": {"r²SCAN": 0.96, "PBEsol": 0.85, "RPBE": 1.19}, "barrier_eV": {"r²SCAN": 2.53, "PBEsol": 2.3, "RPBE": 2.32}, "top_over_the_element_eV": {"r²SCAN": 3.49, "PBEsol": 3.15, "RPBE": 3.51}, "end_over_start_eV": {"r²SCAN": 0.93, "PBEsol": 1.01, "RPBE": 0.9}, "log10_of_the_hop's_rate_per_s": {"100 °C": {"r²SCAN": -21.3, "PBEsol": -18.2, "RPBE": -18.4, "spread": 3.1}, "400 °C": {"r²SCAN": -5.8, "PBEsol": -4.1, "RPBE": -4.2, "spread": 1.7}}, "in_r²SCAN": {"start's_distance_from_the_void_Å": 1.1, "at_the_start": {"neighbours": {"C": {"count": 1, "shortest_Å": 2.51, "mean_Å": 2.51}, "Mo": {"count": 8, "shortest_Å": 2.64, "mean_Å": 2.85}}, "charge_e": -0.3, "volume_Å³": 20.9, "moment_μB": 0.0, "atoms_near": "C -1.15 -1.77 -1.34; Mo 0.84 0.53 2.45; Mo -2.60 -0.04 0.70; Mo 2.32 -0.38 -1.31; Mo 1.14 2.50 0.09; Mo -1.61 1.51 -1.76; Mo -0.17 -0.70 -2.83; Mo 0.75 -2.75 -0.76; Mo -1.34 2.29 2.00; Mo 2.61 -1.24 1.78; C 2.70 1.67 -1.33; C 2.39 1.92 1.60; Mo -2.14 -2.74 0.21"}, "host_atoms_displaced_over_1_Å_at_the_start": {"C": 3, "Mo": 1}, "rise_in_the_cell's_pressure_on_insertion_GPa": 3.52, "estimated_change_at_a_relaxed_volume_eV": {"solution_energy": -0.18, "barrier": -0.01}, "at_the_top": {"neighbours": {"Mo": {"count": 9, "shortest_Å": 2.5, "mean_Å": 2.85}}, "charge_e": -0.24, "volume_Å³": 19.1, "moment_μB": 0.0, "atoms_near": "Mo 0.25 2.49 0.04; Mo 0.66 -1.24 -2.18; Mo -1.25 -1.25 1.97; C -1.25 -0.09 -2.45; Mo 2.53 0.81 0.74; Mo 1.53 -2.18 0.70; Mo -2.36 -1.10 -0.93; C -2.58 0.12 1.13; Mo -2.57 1.61 -0.38; C -0.43 -2.95 0.74; Mo 0.89 -0.03 3.03; Mo -1.64 1.73 2.38; C 2.57 -0.80 2.14; Mo 2.11 1.28 -2.44"}, "moving_most_across_the_top": "Mo, 2.5 Å from the guest", "at_the_end": {"neighbours": {"C": {"count": 1, "shortest_Å": 2.4, "mean_Å": 2.4}, "Mo": {"count": 10, "shortest_Å": 2.57, "mean_Å": 2.93}}, "charge_e": -0.09, "volume_Å³": 19.0, "moment_μB": 0.0}, "jump_Å": 2.12, "neighbours_left_behind": 5, "other_atoms_that_moved_over_1_Å": ["Mo 3.1"], "band": [[0.0, 0.0], [0.6, 0.79], [1.8, 1.76], [2.0, 2.5], [2.0, 1.68], [1.9, 1.84], [2.1, 0.88]], "other_bands'_tops_eV": ["4.89 (unfinished)"], "moved_with_spin": false, "rise_in_the_cell's_pressure_from_start_to_top_GPa": 0.07}, "notes_on_the_results": {"doubts": ["The motion across the top is chiefly that of other atoms, so the barrier of the hopping atom's own step may differ."]}}, {"cell": 1, "solution_energy_eV": {"r²SCAN": 2.28, "PBEsol": 2.15, "RPBE": 2.32}, "barrier_eV": {"r²SCAN": 1.47, "PBEsol": 1.66, "RPBE": 1.5}, "top_over_the_element_eV": {"r²SCAN": 3.75, "PBEsol": 3.81, "RPBE": 3.82}, "end_over_start_eV": {"r²SCAN": 1.39, "PBEsol": 1.56, "RPBE": 1.39}, "log10_of_the_hop's_rate_per_s": {"100 °C": {"r²SCAN": -7.0, "PBEsol": -9.5, "RPBE": -7.3, "spread": 2.5}, "400 °C": {"r²SCAN": 2.1, "PBEsol": 0.7, "RPBE": 1.9, "spread": 1.4}}, "in_r²SCAN": {"start's_distance_from_the_void_Å": 0.5, "at_the_start": {"neighbours": {"C": {"count": 1, "shortest_Å": 2.29, "mean_Å": 2.29}, "Mo": {"count": 10, "shortest_Å": 2.66, "mean_Å": 2.85}}, "charge_e": -0.06, "volume_Å³": 17.6, "moment_μB": 0.0, "atoms_near": "C -0.03 2.28 -0.18; Mo 0.00 -1.62 -2.11; Mo -1.69 -0.18 2.08; Mo 2.40 -0.26 -1.18; Mo -1.08 -2.45 0.29; Mo -2.13 1.61 -0.36; Mo 1.18 -0.10 2.44; Mo 0.40 1.75 -2.14; C -0.07 -1.83 2.17; C 1.67 -2.28 -0.87; Mo 2.00 2.24 0.42; C -2.75 -1.42 0.55; Mo -0.62 2.63 1.78; Mo 1.92 -2.42 1.26; Mo -2.96 -0.95 -1.67"}, "host_atoms_displaced_over_1_Å_at_the_start": {"C": 1}, "rise_in_the_cell's_pressure_on_insertion_GPa": 4.36, "estimated_change_at_a_relaxed_volume_eV": {"solution_energy": -0.28, "barrier": -0.2}, "at_the_top": {"neighbours": {"Mo": {"count": 7, "shortest_Å": 2.54, "mean_Å": 2.72}}, "charge_e": -0.43, "volume_Å³": 21.1, "moment_μB": 0.0, "atoms_near": "Mo -0.35 0.16 -2.51; Mo -1.19 1.02 2.07; Mo 2.56 0.18 0.44; Mo 0.44 -1.54 2.16; Mo -2.64 -0.73 -0.35; Mo 1.68 -1.83 -1.38; C -2.29 0.84 -1.54; Mo -0.73 2.61 -1.27; C 2.18 -0.47 2.34; C -1.52 2.78 0.73; Mo -2.19 -1.81 2.03; C 1.52 -0.56 -3.12; Mo 1.26 1.22 3.07"}, "moving_most_across_the_top": "the guest", "at_the_end": {"neighbours": {"Mo": {"count": 10, "shortest_Å": 2.58, "mean_Å": 2.92}}, "charge_e": -0.41, "volume_Å³": 20.8, "moment_μB": 0.0}, "jump_Å": 2.26, "neighbours_left_behind": 5, "other_atoms_that_moved_over_1_Å": ["C 2.1", "Mo 1.6", "C 1.1"], "band": [[0.0, 0.0], [0.2, 0.63], [0.3, 0.86], [0.4, 0.66], [0.5, 0.83], [0.6, 0.69], [0.8, 0.88], [1.1, 1.27], [1.7, 1.53], [2.1, 1.48], [2.3, 1.37]], "other_bands'_tops_eV": ["2.52", "3.27 (unfinished)", "4.84 (unfinished)", "6.55 (unfinished)", "2.66 (unfinished)"], "moved_with_spin": false, "rise_in_the_cell's_pressure_from_start_to_top_GPa": 1.32}}, {"cell": 2, "took_the_site_of_a_host_atom": "C", "solution_energy_eV": {"r²SCAN": 0.77, "RPBE": 0.85}, "barrier_eV": {"r²SCAN": 1.28, "PBEsol": 1.21, "RPBE": 1.17}, "top_over_the_element_eV": {"r²SCAN": 2.05, "PBEsol": 1.78, "RPBE": 2.03}, "end_over_start_eV": {"r²SCAN": 1.11, "PBEsol": 1.04, "RPBE": 1.01}, "log10_of_the_hop's_rate_per_s": {"100 °C": {"r²SCAN": -4.4, "PBEsol": -3.5, "RPBE": -3.0, "spread": 1.4}, "400 °C": {"r²SCAN": 3.6, "PBEsol": 4.1, "RPBE": 4.4, "spread": 0.8}}, "host_settled_by_eV": {"r²SCAN": 0.11}, "in_r²SCAN": {"start's_distance_from_the_void_Å": 1.6, "at_the_start": {"neighbours": {"Mo": {"count": 8, "shortest_Å": 2.53, "mean_Å": 2.73}}, "charge_e": -0.35, "volume_Å³": 19.4, "moment_μB": 0.0, "atoms_near": "Mo -1.82 1.68 -0.48; Mo 0.75 -2.24 -0.99; C 0.84 -0.50 2.43; Mo 2.50 -0.23 0.76; Mo 1.04 2.12 -1.30; Mo -1.21 0.51 2.38; Mo -1.50 -1.02 -2.03; Mo -0.38 -2.15 1.84; Mo -3.01 -0.71 0.45; C 2.42 0.37 -2.39; Mo -0.11 3.10 1.65; C -2.34 -1.31 2.29; C -2.88 1.54 1.39; C -2.66 0.75 -2.24"}, "host_atoms_displaced_over_1_Å_at_the_start": {"C": 4}, "rise_in_the_cell's_pressure_on_insertion_GPa": 4.09, "estimated_change_at_a_relaxed_volume_eV": {"solution_energy": -0.21, "barrier": -0.02}, "at_the_top": {"neighbours": {"Mo": {"count": 8, "shortest_Å": 2.52, "mean_Å": 2.71}}, "charge_e": -0.34, "volume_Å³": 18.9, "moment_μB": 0.0, "atoms_near": "Mo 0.30 -0.04 -2.50; Mo 1.86 -1.82 0.03; Mo -1.25 1.79 1.43; Mo -2.40 -0.05 -1.12; Mo 0.96 -0.16 2.50; C 0.25 -2.02 1.77; Mo -1.78 -1.07 1.82; Mo 2.51 1.18 0.23; C 0.87 2.80 -0.01; Mo -0.89 2.65 -1.26; C -1.49 1.28 -2.64; C -0.98 0.44 3.14; C -3.39 -0.07 0.76"}, "moving_most_across_the_top": "Mo, 2.6 Å from the guest", "at_the_end": {"neighbours": {"Mo": {"count": 8, "shortest_Å": 2.54, "mean_Å": 2.7}}, "charge_e": -0.39, "volume_Å³": 19.0, "moment_μB": 0.0}, "jump_Å": 1.96, "neighbours_left_behind": 4, "other_atoms_that_moved_over_1_Å": ["Mo 1.0"], "band": [[0.0, 0.0], [0.0, 0.18], [0.2, 0.41], [0.7, 0.76], [1.2, 0.98], [1.5, 1.23], [1.7, 1.35], [1.9, 1.28], [2.0, 1.24]], "other_bands'_tops_eV": ["3.39", "6.42", "3.10 (to no well)"], "moved_with_spin": false, "rise_in_the_cell's_pressure_from_start_to_top_GPa": 0.19}}, {"cell": 2, "solution_energy_eV": {"r²SCAN": 2.45, "PBEsol": 1.95, "RPBE": 2.36}, "barrier_eV": {"r²SCAN": 1.59, "PBEsol": 1.77, "RPBE": 1.49}, "top_over_the_element_eV": {"r²SCAN": 4.04, "PBEsol": 3.72, "RPBE": 3.85}, "end_over_start_eV": {"r²SCAN": 1.12, "PBEsol": 1.11, "RPBE": 0.94}, "log10_of_the_hop's_rate_per_s": {"100 °C": {"r²SCAN": -8.6, "PBEsol": -11.0, "RPBE": -7.2, "spread": 3.8}, "400 °C": {"r²SCAN": 1.3, "PBEsol": -0.1, "RPBE": 2.0, "spread": 2.1}}, "in_r²SCAN": {"start's_distance_from_the_void_Å": 1.6, "at_the_start": {"neighbours": {"Mo": {"count": 10, "shortest_Å": 2.52, "mean_Å": 2.9}}, "charge_e": -0.23, "volume_Å³": 18.9, "moment_μB": 0.0, "atoms_near": "Mo -0.34 1.83 1.69; Mo 1.08 -2.21 0.67; Mo -2.51 0.52 -0.25; Mo 2.00 -0.40 -1.64; Mo 1.34 2.24 -0.95; Mo -0.78 1.00 -2.51; C -2.47 -0.98 1.15; C -0.33 -2.89 -0.93; C 1.30 0.75 2.70; C -2.17 -0.79 -2.07; Mo 0.04 -0.98 3.03; Mo -0.31 -1.82 -2.71; C -1.92 2.46 -1.20; Mo -2.34 -2.34 -0.59; Mo 2.64 1.61 1.33; C 2.76 -1.99 -0.61; C 3.21 1.20 -0.74; C 0.84 -0.23 -3.43"}, "host_atoms_displaced_over_1_Å_at_the_start": {"C": 5, "Mo": 1}, "rise_in_the_cell's_pressure_on_insertion_GPa": 3.94, "estimated_change_at_a_relaxed_volume_eV": {"solution_energy": -0.22, "barrier": -0.18}, "at_the_top": {"neighbours": {"C": {"count": 1, "shortest_Å": 2.56, "mean_Å": 2.56}, "Mo": {"count": 9, "shortest_Å": 2.45, "mean_Å": 2.82}}, "charge_e": -0.21, "volume_Å³": 18.9, "moment_μB": 0.0, "atoms_near": "Mo 0.03 -2.45 -0.05; Mo -1.52 1.89 0.69; C -0.29 1.13 2.27; Mo 0.87 -0.48 -2.45; Mo 1.93 1.79 0.43; Mo 0.27 2.11 -1.76; Mo -1.08 -1.03 2.37; Mo 1.92 -1.22 1.73; C 1.72 -2.04 -1.43; C 2.30 1.12 -1.62; C 0.21 3.22 0.22; Mo -3.16 0.31 -1.01; Mo 3.19 -0.61 -0.77; C -2.15 2.14 -1.48; C -1.38 -2.92 1.48; C -3.37 -1.12 0.38"}, "moving_most_across_the_top": "the guest", "at_the_end": {"neighbours": {"C": {"count": 1, "shortest_Å": 2.34, "mean_Å": 2.34}, "Mo": {"count": 8, "shortest_Å": 2.54, "mean_Å": 2.74}}, "charge_e": -0.06, "volume_Å³": 18.2, "moment_μB": 0.0}, "jump_Å": 2.01, "neighbours_left_behind": 4, "other_atoms_that_moved_over_1_Å": ["C 1.3", "Mo 1.0", "C 1.0"], "band": [[0.0, 0.0], [0.1, 0.23], [0.2, 0.5], [0.2, 0.64], [0.4, 0.85], [0.8, 1.3], [1.3, 1.55], [1.6, 1.41], [1.8, 1.18], [2.0, 1.09]], "other_bands'_tops_eV": ["1.61", "1.71", "5.66 (unfinished)", "7.52 (unfinished)"], "moved_with_spin": false, "rise_in_the_cell's_pressure_from_start_to_top_GPa": 1.35}}, {"cell": 3, "solution_energy_eV": {"r²SCAN": 2.58, "PBEsol": 2.28, "RPBE": 2.57}, "barrier_eV": {"r²SCAN": 1.25, "PBEsol": 1.3, "RPBE": 1.24}, "top_over_the_element_eV": {"r²SCAN": 3.83, "PBEsol": 3.58, "RPBE": 3.8}, "end_over_start_eV": {"r²SCAN": -0.11, "PBEsol": 0.08, "RPBE": -0.16}, "log10_of_the_hop's_rate_per_s": {"100 °C": {"r²SCAN": -4.0, "PBEsol": -4.7, "RPBE": -3.8, "spread": 0.9}, "400 °C": {"r²SCAN": 3.8, "PBEsol": 3.4, "RPBE": 3.9, "spread": 0.5}}, "in_r²SCAN": {"start's_distance_from_the_void_Å": 0.9, "at_the_start": {"neighbours": {"C": {"count": 2, "shortest_Å": 2.29, "mean_Å": 2.32}, "Mo": {"count": 8, "shortest_Å": 2.59, "mean_Å": 2.88}}, "charge_e": 0.25, "volume_Å³": 18.0, "moment_μB": 0.0, "atoms_near": "C 2.28 0.27 -0.05; C -1.75 -0.62 1.45; Mo 1.15 1.73 -1.54; Mo 1.63 -1.71 1.10; Mo -0.99 -0.45 -2.43; Mo -0.06 -0.13 2.71; Mo -1.94 1.48 1.31; C -1.03 1.58 -2.19; C -1.72 -2.11 -1.08; C 1.10 0.13 -2.92; Mo -1.24 -2.63 1.27; Mo -3.10 -0.93 -0.15; Mo 0.12 -3.02 -1.27"}, "host_atoms_displaced_over_1_Å_at_the_start": {"C": 2}, "rise_in_the_cell's_pressure_on_insertion_GPa": 4.19, "estimated_change_at_a_relaxed_volume_eV": {"solution_energy": -0.25, "barrier": -0.04}, "at_the_top": {"neighbours": {"C": {"count": 1, "shortest_Å": 2.38, "mean_Å": 2.38}, "Mo": {"count": 8, "shortest_Å": 2.52, "mean_Å": 2.84}}, "charge_e": 0.11, "volume_Å³": 19.0, "moment_μB": 0.0, "atoms_near": "C 1.97 -0.97 -0.92; Mo 0.72 0.24 -2.40; Mo -0.55 -1.56 1.99; Mo -2.54 0.22 0.61; C 1.90 1.37 1.25; Mo -0.15 2.57 0.78; Mo 2.28 -0.73 1.58; C -2.16 -1.87 0.66; Mo 1.11 -2.75 0.09; C -1.46 0.18 -2.78; Mo 3.01 0.84 -0.55; Mo 1.12 2.68 -1.47; C -2.31 2.39 0.84"}, "moving_most_across_the_top": "the guest", "at_the_end": {"neighbours": {"Mo": {"count": 10, "shortest_Å": 2.55, "mean_Å": 2.87}}, "charge_e": -0.38, "volume_Å³": 19.9, "moment_μB": 0.0}, "jump_Å": 3.0, "neighbours_left_behind": 7, "other_atoms_that_moved_over_1_Å": ["C 1.6", "C 1.3", "Mo 1.3", "Mo 1.1"], "band": [[0.0, 0.0], [0.3, 0.2], [0.9, 0.9], [1.6, 1.36], [2.1, 1.24], [2.3, 1.16], [2.5, 0.91], [2.7, 0.65], [2.8, 0.22], [3.0, -0.03], [3.0, -0.11]], "other_bands'_tops_eV": ["1.36", "1.41", "1.62 (unfinished)"], "moved_with_spin": false, "rise_in_the_cell's_pressure_from_start_to_top_GPa": 0.29}}, {"cell": 3, "took_the_site_of_a_host_atom": "Mo", "solution_energy_eV": {"PBEsol": 0.1, "RPBE": 0.61}, "barrier_eV": {"r²SCAN": 2.3, "PBEsol": 2.25, "RPBE": 2.28}, "top_over_the_element_eV": {"PBEsol": 2.35, "RPBE": 2.89}, "end_over_start_eV": {"r²SCAN": 1.9, "PBEsol": 1.8, "RPBE": 1.77}, "log10_of_the_hop's_rate_per_s": {"100 °C": {"r²SCAN": -18.2, "PBEsol": -17.5, "RPBE": -17.9, "spread": 0.7}, "400 °C": {"r²SCAN": -4.1, "PBEsol": -3.7, "RPBE": -3.9, "spread": 0.4}}, "in_r²SCAN": {"start's_distance_from_the_void_Å": 2.0, "at_the_start": {"neighbours": {"Mo": {"count": 11, "shortest_Å": 2.65, "mean_Å": 2.91}}, "charge_e": -0.49, "volume_Å³": 20.6, "moment_μB": 0.0}, "host_atoms_displaced_over_1_Å_at_the_start": {"C": 4, "Mo": 2}, "rise_in_the_cell's_pressure_on_insertion_GPa": 3.25, "estimated_change_at_a_relaxed_volume_eV": {"solution_energy": -0.15, "barrier": 0.07}, "at_the_top": {"neighbours": {"Mo": {"count": 10, "shortest_Å": 2.7, "mean_Å": 2.95}}, "charge_e": -0.21, "volume_Å³": 20.4, "moment_μB": 0.0, "atoms_near": "Mo -1.79 -1.16 -1.66; Mo -0.21 0.79 2.64; Mo 2.10 0.72 -1.72; Mo 1.66 -1.16 1.95; Mo -0.05 -2.83 0.35; Mo 0.71 -1.47 -2.40; C -2.06 1.12 -1.73; C 2.87 0.04 0.66; C -0.03 2.64 1.44; Mo 2.03 1.90 1.21; Mo -2.47 -1.40 1.22; Mo 0.69 3.00 -0.89; Mo -0.42 1.39 -2.94; Mo -3.44 0.66 -0.23; C 0.03 -2.43 2.56; C -0.60 -3.06 -1.68; Mo 3.16 -1.54 -0.72; C 2.14 -2.80 0.70"}, "moving_most_across_the_top": "C, 4.9 Å from the guest", "at_the_end": {"neighbours": {"Mo": {"count": 11, "shortest_Å": 2.73, "mean_Å": 2.99}}, "charge_e": -0.13, "volume_Å³": 19.9, "moment_μB": 0.0}, "jump_Å": 2.63, "neighbours_left_behind": 5, "other_atoms_that_moved_over_1_Å": ["Mo 2.6", "Mo 2.5", "Mo 1.9", "C 1.4", "C 1.3", "Mo 1.3", "Mo 1.3", "C 1.3", "C 1.2", "C 1.2"], "band": [[0.0, 0.0], [0.4, 0.71], [0.9, 1.32], [1.4, 1.53], [1.6, 1.6], [1.7, 1.68], [1.8, 1.77], [2.0, 2.05], [2.3, 2.38], [2.5, 1.99], [2.6, 1.92]], "other_bands'_tops_eV": ["5.81 (unfinished)"], "moved_with_spin": false, "rise_in_the_cell's_pressure_from_start_to_top_GPa": -0.85}}], "run_times": ["a search for paths on the learned potential PET-MAD-S 1.6 (109 atoms): 6,500 s on 16 vCPUs (AMD EPYC).", "r²SCAN relaxations and elastic bands in our DFT code, for a guest in a void, 21 runs (109 atoms): 21 to 128 s each on one H100.", "searches for saddles and their ends with a learned potential, and not DFT, 10 runs (109 atoms): 6 to 91 s each on one shared H100.", "searches for lower electronic states, and single points in r²SCAN, PBEsol and RPBE, in our DFT code, 9 runs (108 to 109 atoms): 29 to 97 s each on one H100.", "a search for paths on the learned potential PET-MAD-S 1.6, 3 runs (109 atoms): 782 to 2,879 s each on 4 vCPUs (AMD EPYC, Intel Xeon).", "r²SCAN relaxation of an element's crystal in our DFT code (2 atoms): 18 s on 8 vCPUs (AMD EPYC).", "PBEsol relaxation of an element's crystal in our DFT code (2 atoms): 12 s on 8 vCPUs (AMD EPYC).", "RPBE relaxation of an element's crystal in our DFT code (2 atoms): 16 s on 8 vCPUs (AMD EPYC).", "searches for lower electronic states, and single points in r²SCAN, PBEsol and RPBE, in our DFT code (108 atoms): 27 s on one H200."]}